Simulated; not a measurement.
{"formula": "TbCo2Ge2", "space_group": "I4/mmm", "property": "electric field gradients and quadrupole couplings", "method": {"name": "r²SCAN", "program": "our DFT code", "known_error": "In our tests on 74 crystals, none a known magnet or with a U, 83 quadrupole couplings lay typically 10% from the measured ones, but small ones can be far off, and in four salts with nearly degenerate d orbitals Fe's Mössbauer splittings were mostly 1.6 to 3 times too large."}, "notes": ["The gradients are for atoms at rest. Vzz is the tensor's principal value of largest size. A coupling is the size of eQVzz/h, for the isotope's tabulated quadrupole moment Q (Stone, IAEA, INDC(NDS)-0833, 2021).", "The gradients are those of the magnetic state, whose order, uneven filling of the orbitals or slight distortion can give a site a gradient or an asymmetry that the structure's symmetry forbids. Where it makes a site's atoms differ, the largest is given. An NQR line leaves out the hyperfine field of that order, which would split it.", "In our tests on five metals of lanthanides with 4f in the core, each relaxed in both codes, our DFT code's and VASP's gradients at atoms other than the lanthanide and Pt differed by up to a quarter, and small ones and their asymmetries by more.", "Any hyperfine field from the 4f moments of Tb is left out.", "The remaining notes are on the crystal's structure and ground state.", "Tb is calculated as trivalent, with its 4f electrons held in the core, so their moment and levels are left out. Its PAW file is pslibrary's, regenerated with an added f projector that was set by agreement with VASP.", "r²SCAN can give a metal moments that are too large, or that the real one lacks, and can choose the wrong order."], "caution": "Some of these results are doubtful; see the notes after them.", "values": {"sites": {"Tb": {"Vzz_1e21_V_per_m2": null}, "Co": {"Vzz_1e21_V_per_m2": 2.28, "asymmetry": 0.93, "Vzz_axis": "at right angles to c", "isotope": "59Co", "quadrupole_coupling_size_MHz": 23.2, "highest_NQR_line_MHz": 4.5}, "Ge": {"Vzz_1e21_V_per_m2": 8.12, "asymmetry": 0.07, "isotope": "73Ge", "quadrupole_coupling_size_MHz": 38.5, "highest_NQR_line_MHz": 6.41}}}, "structure": {"cell": {"a": 4.008, "c": 9.843}, "sites": [["Tb", "2a", 0, 0, 0], ["Co", "4d", 0, 0.5, 0.25], ["Ge", "4e", 0, 0, 0.3693]], "relaxed_in": "r²SCAN", "starting_structure": "a measured one from the Crystallography Open Database"}, "ground_state": {"method": "r²SCAN", "program": "our DFT code", "energy_above_hull_meV_per_atom": 0, "magnetic_order_without_4f_moments": "antiferromagnetic"}, "notes_on_the_results": {"notes": ["In 10²¹ V/m², Vzz comes out as −5.99 (asymmetry 0.33) at Tb. That isn't given as a value, since the 4f electrons are frozen as a round shell, which leaves out their own gradient.", "By Löwdin's projections, Co's d orbitals hold 7.95 electrons, and dxy + dx²−y² − (dxz + dyz)/2 − dz² is +0.12, with z along the axis of Vzz. These counts move charge from anions to cations, so they compare only between sites with like neighbours, and to about 0.03 electron. A positive imbalance makes Vzz more positive, but uneven p orbitals, which aren't counted, often outweigh it.", "At Ge, a coarser mesh of k-points may change the gradient by up to a quarter, or by 0.04 × 10²¹ V/m² where it is small.", "Where the asymmetry is near 1, Vzz's sign and axis say little.", "The remaining notes are on the crystal's structure and ground state.", "In its magnetic order, a distortion strains the crystal by up to 1.1%, which is averaged out in the structure that is given."]}, "run_times": {"this_property": ["Our DFT code, r²SCAN single point with electric field gradients, 2 runs (10 atoms, spin-polarised): 80 s (1,152 k-points) and 2.0 min (2,400 k-points) on 16 vCPUs (AMD EPYC).", "Our DFT code, r²SCAN single point (10 atoms, 600 k-points, spin-polarised): 51 s on 16 vCPUs (AMD EPYC).", "Together these used 67 vCPU-minutes."]}}